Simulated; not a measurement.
{"fragment": "SiH3CH3", "formula": "SiCH6", "covered_by": "Cl*, 11 in the cell, or 9.5 a nm²", "face": "NiSi₂(111)", "about": "Part of a network of reactions for the thermal atomic layer deposition of NiSi2 on itself. The slab was cut from the crystal at rev-vdW-DF2's lattice (a = 5.437 Å), and is 10.9 Å thick, with its lowest 50% of atoms held and Si outermost. In rev-vdW-DF2 it had the lowest surface energy of 18 endings of 9 low-index faces that aren't polar, each in its smallest cell, at chemical potentials midway between those of the film's equilibria with its two neighbouring solids. In rev-vdW-DF2's tests of this slab with Cl, CO and an adatom, a finer k-mesh than the energies' moved an energy of adsorption by up to 0.02 eV (2.5%), a wider cell (where the site was the same) by 0.009 eV (1.1%), and more held layers by 0.01 eV (1.2%), where the percentages are of those energies' mean size.", "method": "Plane-wave PAW DFT in our DFT code. rev-vdW-DF2 made the structures and vibrations, from starts that learned potentials proposed, and r²SCAN+rVV10, optB88-vdW and RPBE are single points on those structures. optB88-vdW is close kin to rev-vdW-DF2, so their agreement shows little. RPBE has no dispersion, so it binds large fragments too weakly, to the slab and to each other. A star marks what is adsorbed. Energies are electronic, with no zero-point energy unless they say so. PET-MAD ran with D3 dispersion. The slab is Ni36Si72, with its lowest 54 atoms held, in a cell of 1.15 nm² by 30 Å, with a dipole correction. Its k-mesh is 2×2 shifted for structures and 3×3 shifted for energies, which are extrapolated from a Gaussian smearing of 0.2 eV. Each energy had a search for lower electronic states. rev-vdW-DF2's also tested for a magnet, and the other methods have spin only where it found one. In a bond or a structure the slab's atoms are marked (s) and the layer's (l), and z is from the slab's highest atom under the layer alone. Atoms count as bonded within 1.22 times the sum of their covalent radii plus 0.1 Å, and hollows of different stacking aren't told apart. Wavenumbers are with the slab held still, so by the reduced mass the stretch of a bond to one of its atoms is too low, by up to about half where that atom is much the lighter. The layer is held still too, so the stretch of a heavy atom's bond to one of its light atoms can be several times too low. The layer's copies are spectators, and whatever the equation names is added to them. Every structure has that same count, which stay whole on the slab but are arranged anew, and its energy is taken against the layer alone, as its own search arranged it, which needn't be the lowest way. What is added can squeeze the spectators into the rest of a small cell, which can cost more than on a wide face at this coverage. Only a metal atom that is added, bare or in a complex, may bond to spectators, and not if one of its ligands is their like. Any other bond to one counts as another species, and so as another step. Whether such a layer would form, or last at a process's temperature, isn't tested here.", "the_layer_alone_in_rev-vdW-DF2": {"copies_by_their_bonds": {"Cl to 1 Si": 9, "Cl to 1 Ni and 1 Si": 2}, "it_rebuilds_the_face": "It moves atoms of the slab by up to about 1.1 Å."}, "known_errors": ["Against 9 binding energies of H, O and small molecules on Ru, Rh and Ir, derived from measurements, the mean absolute error was 0.33 eV (29% of the mean size) in rev-vdW-DF2, 0.49 (43%) in r²SCAN+rVV10, 0.33 (29%) in optB88-vdW and 0.29 (25%) in RPBE. In rev-vdW-DF2, all of them were too strong. RPBE's error is mostly that of NH₃ and two alkanes, which it binds too weakly or not at all. In rev-vdW-DF2, 7 differences between them of over 0.2 eV (0.61 on average) were 25% off, and 100% had the right sign. So rev-vdW-DF2 missed our pass mark (0.2 eV and 25%, with differences under 50% off and 85% right in sign). Trends between faces are barely tested. No measured case had a halogen, a precursor or a large ligand, or was on Mo or a compound.", "That check is of clean faces. Among spectators only two values were checked, water's binding among O on Ru and CO's barrier to burning among O on Rh (with 0.44 of a layer, against the measured 0.5), and the mean absolute error was 0.18 eV (20% of the mean size) in rev-vdW-DF2, 0.33 (37%) in r²SCAN+rVV10, 0.18 (21%) in optB88-vdW and 0.27 (30%) in RPBE. These are too few for a pass.", "A lower arrangement may exist. A fragment that is no step's reactant has seldom had such a start.", "Of 161 random states and tops on covered faces, a search twice as long from another seed found one lower by over 0.1 eV for 29 (18%), by 1.12 eV at most, and only a higher one for 25. It found one for 1 of the 2 that had none.", "In 14 random cases with no spin in the narrower cells, VASP's r²SCAN+rVV10 gave the saddles' heights over their two ends within 0.008 eV of this program's on average (1.0% of their mean size), and 0.04 eV at worst."], "search": "The learned potential PET-MAD relaxed 112 starts, and then 96 changes to the lowest. The starts brought the free molecule down onto the layer or into a hole in it, or took its poses from the clean face, so a lower form may lie behind a barrier. Some were set aside, as one of the slab's atoms left its site (1 start). Another learned potential relaxed the lowest again. DFT relaxed 4 of the proposed structures.", "reaction": "SiH3CH3(g) → SiH3CH3*", "its_energy_eV": {"covered": {"rev-vdW-DF2": -0.24, "r²SCAN+rVV10": -0.24, "optB88-vdW": -0.33, "RPBE": 0.12, "range": "0.45 eV, 194% of their mean size (0.09 eV without RPBE)", "signs": "differ, but only by RPBE's"}, "clean": {"rev-vdW-DF2": -0.28, "r²SCAN+rVV10": -0.28, "optB88-vdW": -0.35, "RPBE": 0.14}}, "rise_from_the_clean_face_eV": {"rev-vdW-DF2": 0.04, "r²SCAN+rVV10": 0.04, "optB88-vdW": 0.01, "RPBE": -0.02, "range": "0.06 eV, of values near zero (0.03 eV without RPBE)", "signs": "too near zero to tell"}, "in_rev-vdW-DF2": {"bonded": "it lies clear of the slab", "bonded_on_the_clean_face": "no bond to the slab", "bonds_to_the_slab_Å": "none, and the nearest contact is 4.20 Å", "own_bonds_Å": {"C1–H2": 1.1, "C1–H3": 1.1, "C1–H4": 1.1, "C1–Si5": 1.88, "Si5–H6": 1.49, "Si5–H7": 1.49, "Si5–H8": 1.49}, "bader_charge_e": 0.0, "bader_charges_e": {"C1": -0.71, "H2": 0.02, "H3": 0.01, "H4": 0.01, "Si5": 2.67, "H6": -0.66, "H7": -0.67, "H8": -0.67}, "work_function_eV": {"the_layer_alone": 5.68, "with_it": 5.74}, "wavenumbers_cm-1": "19 35 48 57 83 101 212 506 511 683 858 860 910 927 930 1242 1410 1413 2153 2153 2161 2949 3022 3025", "to_the_nearest_spectators_Å": ["H3–Cl(l) 3.10", "H6–Cl(l) 3.18", "H6–Cl(l) 3.22"], "structure_Å": "C1 0.00 0.00 4.34; H2 -0.72 0.09 3.51; H3 0.93 0.51 4.04; H4 -0.41 0.53 5.21; Si5 0.34 -1.80 4.76; H6 0.94 -2.51 3.59; H7 -0.92 -2.51 5.13; H8 1.29 -1.90 5.90; Cl(l) 0.90 1.96 1.30; Cl(l) 0.84 -4.88 1.46; Cl(l) 3.19 -1.69 1.43"}, "notes_on_the_results": {"doubts": ["SiH3CH3*, with the layer, moves an atom of the slab by about 1.06 Å, so it doesn't simply lie on the face as that was cut."]}, "run_times": ["a search for a fragment's layers with the learned potential PET-MAD (126 atoms): 3,204 s on 16 vCPUs (AMD EPYC).", "anneals by molecular dynamics, and relaxations with a learned potential, and not DFT (119 atoms): 71 s on one shared H100.", "relaxations with a learned potential, and not DFT, 2 runs (119 to 127 atoms): 1 to 3 s each on one shared H100.", "rev-vdW-DF2 relaxation of a slab in our DFT code, 8 runs (119 to 127 atoms): 93 to 342 s each on 16 vCPUs (AMD EPYC, Intel Xeon).", "rev-vdW-DF2 single point on a slab in our DFT code, with a search for lower electronic states, 4 runs (119 to 127 atoms): 76 to 462 s each on 16 vCPUs (AMD EPYC, Intel Xeon).", "a search for a fragment's poses with the learned potential PET-MAD (116 atoms): 370 s on 16 vCPUs (AMD EPYC).", "a search for a fragment's poses among spectators with the learned potential PET-MAD (127 atoms): 1,087 s on 16 vCPUs (AMD EPYC).", "r²SCAN+rVV10 single point on a slab in our DFT code, with a search for lower electronic states, 2 runs (119 to 127 atoms): 258 to 427 s each on 16 vCPUs (AMD EPYC, Intel Xeon).", "optB88-vdW single point on a slab in our DFT code, with a search for lower electronic states, 2 runs (119 to 127 atoms): 73 to 74 s each on 16 vCPUs (AMD EPYC).", "RPBE single point on a slab in our DFT code, with a search for lower electronic states, 2 runs (119 to 127 atoms): 58 to 90 s each on 16 vCPUs (AMD EPYC, Intel Xeon).", "rev-vdW-DF2 force constants of an adsorbate by finite differences in our DFT code, 2 runs (127 atoms): 358 to 673 s each on 16 vCPUs (AMD EPYC, Intel Xeon)."]}